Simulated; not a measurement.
{"formula": "MgCr2O7", "space_group": "P2_1", "property": "refractive index and optical absorption", "method": {"name": "r²SCAN by independent particles, moved to HSE06's gap, without excitons, local fields, phonons or spin–orbit coupling", "program": "dft", "known_error": "In our tests on 54 crystals with direct gaps over 1.2 eV, it missed the refractive index measured below the gap by 3% on average, while Abbe numbers were about a quarter too high, and absorption near the edge was often only half the measured."}, "notes": ["The chromate ion also absorbs light below this gap, by an excitation within the ion, so the gap is no edge of absorption. The onsets and the Abbe number are then too high, and the index too low.", "The onsets share the error of HSE06's gap. We have no test on chromates, and in our tests on 35 oxides of other early transition metals with wide gaps, HSE06 lay 1.0 eV above the measured edge of absorption on average.", "Coordinates of k are in the reciprocal axes of the conventional cell.", "The remaining notes are on the crystal's structure and ground state.", "In a chromate or an alkali metal's vanadate, the gap in r²SCAN can be too wide, as four were by 15 to 23% in our tests."], "caution": "The crystal's structure or ground state is in some doubt; see the notes after the results.", "values": {"refractive_index_at_long_wavelengths": 2.04, "electronic_permittivity": 4.18, "refractive_index_at_589_nm": 2.14, "refractive_index_at_589_nm_by_polarisation": {"nearly perpendicular to the bc plane": 2.12, "at 6° from c": 2.13, "along b": 2.17}, "birefringence_at_long_wavelengths": 0.051, "birefringence_at_589_nm": 0.046, "abbe_number": 14, "onset_of_direct_absorption_at_1_per_μm_eV": 3.79, "onset_above_band_gap_eV": 0.11, "onset_of_direct_absorption_at_10_per_μm_eV": 3.89, "direct_absorption_at_589_nm_per_μm": 0, "efficiency_of_an_ideal_solar_cell_0.5_μm_thick_by_direct_absorption_percent": 0.3}, "structure": {"cell": {"a": 6.669, "b": 6.744, "c": 6.56, "beta": 103.74}, "sites": [["Mg", "2a", 0.03, 0, 0.1471], ["Cr", "2a", 0.0828, 0.5017, 0.348], ["Cr", "2a", 0.4384, 0.5817, 0.7591], ["O", "2a", 0.0316, 0.6904, 0.1894], ["O", "2a", 0.0477, 0.3064, 0.1996], ["O", "2a", 0.0592, -0.0009, 0.4865], ["O", "2a", 0.2784, 0.498, 0.8899], ["O", "2a", 0.3334, 0.5097, 0.4933], ["O", "2a", 0.3317, 0.9881, 0.1596], ["O", "2a", 0.4433, 0.8135, 0.7668]], "relaxed_in": "r²SCAN", "starting_structure": "a calculated one from the Alexandria database"}, "ground_state": {"method": "r²SCAN", "program": "dft", "energy_above_hull_meV_per_atom": 54, "magnetic_order": "none"}, "notes_on_the_results": {"notes": ["Every transition is moved up by 1.17 eV, which makes the least direct gap 3.69 eV, as in HSE06. That is also its band gap, to within 0.02 eV.", "The transition across r²SCAN's least direct gap, at the zone-boundary point k = (0, 0, 0.5), is weak: its Kane energy 2|p|²/m is 0.01 eV, as a mean over polarisations. The first transition at that point whose mean Kane energy is 1 eV or more lies 2.58 eV higher.", "The polarisations' onsets lie close together: their spread, from where one reaches 1 per μm to where all do, is 0.05 eV.", "Up to 11 eV, the mean ε₂, smoothed by 0.1 eV, has peaks of 6.0 at 4.7 eV, 5.3 at 7.0 eV and 3.2 at 9.8 eV.", "The remaining notes are on the crystal's structure and ground state.", "The crystal's relaxation moved far from the starting structure.", "The crystal lies 54 meV per atom above another structure of this formula, one from our own calculations in space group R-3."]}, "run_times": {"this_property": ["HSE06 single point with band energies (20 atoms, 36 k-points, bands at 6 k-points): 44 s on 16 vCPUs (AMD EPYC).", "r²SCAN single point with independent-particle optics, 2 runs (20 atoms, 72 k-points): 58 s (1 k-point for the optics, 52 empty bands) and 9.8 min (82 empty bands, k·p interpolation between the k-points) on 4 vCPUs (AMD EPYC).", "Together these used 55 vCPU-minutes."]}}